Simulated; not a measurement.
{"formula": "CuZnRhO4", "space_group": "Imma", "property": "magnetic ground state among collinear orders", "method": {"name": "r²SCAN+U (U = 3 eV on Cu)", "program": "dft", "known_error": "It can choose the wrong order, or give one to a crystal that really has none, and on three antiferromagnets of divalent Cu in our tests, r²SCAN with a U made the strongest coupling 1.3 to 1.9 times the measured one. Its competing phases and elements may have used one too. Put on one zero, their energies agreed within 0.13 meV per atom in nine of ten, but about one magnetic run in fifty ended in another state."}, "notes": ["The moments are spins alone, and a site's is that within a sphere whose radius is about 0.4 of its atom's shortest bond. That holds only a third to three quarters of a 4d or 5d ion's spin.", "A label such as O1 counts that element's sites, in the structure's order.", "The polarisation is averaged over about 0.1 eV."], "caution": "Some of these results are doubtful; see the notes after them.", "values": {"magnetic_order": "ferrimagnetic", "kind_of_order_is_decided_in_this_method": true, "net_moment_μB_per_formula_unit": 0.0, "site_moments_μB": {"Cu": 0.63, "Rh": -0.43, "O1": 0.08, "O2": -0.13}, "spin_polarisation_at_fermi_level_percent": 100, "whole_band_gap_of_the_insulating_spin_eV": 1.52, "list_of_orders": [{"order": "the ground state's order (spins opposed in none of the Cu–Cu pairs at 2.86 Å, all of the Cu–Rh pairs at 3.04 Å and none of the Rh–Rh pairs at 5.29 Å)", "energy_meV_per_magnetic_atom": -8.5}, {"order": "parallel spins", "energy_meV_per_magnetic_atom": 0}, {"order": "spins opposed in none of the Cu–Cu pairs at 2.86 Å, half of the Cu–Rh pairs at 3.04 Å and all of the Rh–Rh pairs at 5.29 Å", "energy_meV_per_magnetic_atom": 0.4}, {"order": "spins opposed in all of the Cu–Cu pairs at 2.86 Å, half of the Cu–Rh pairs at 3.04 Å and none of the Rh–Rh pairs at 5.29 Å", "energy_meV_per_magnetic_atom": 1.4}]}, "structure": {"cell": {"a": 5.701, "b": 5.99, "c": 8.908}, "sites": [["Cu", "4c", 0.25, 0.25, 0.25], ["Zn", "4e", 0, 0.25, 0.6558], ["Rh", "4a", 0, 0, 0], ["O", "8h", 0, 0.0295, 0.2255], ["O", "8i", 0.2271, 0.25, 0.9795]], "relaxed_in": "r²SCAN+U (U = 3 eV on Cu)", "starting_structure": "a calculated one from the Alexandria database"}, "ground_state": {"method": "r²SCAN+U", "program": "dft", "energy_above_hull_meV_per_atom": 40}, "notes_on_the_results": {"notes": ["By their coarse meshes of k-points, the list's energies can be several meV off.", "Spins are parallel out to 2.99 Å, and opposed in all of the Cu–Rh pairs at 3.04 Å.", "This is the lowest state found from 12 collinear starts. The list's distances and energies, per Cu or Rh atom, are from rougher runs with fewer k-points, on the structure relaxed from parallel spins. With the two compared states relaxed and with the full k-points, this state lies 9.5 meV per Cu or Rh atom below parallel spins. The list leaves out further states, from +12.2 up.", "The electrons with a U may settle in several states, and this is the lowest that a search found in this cell.", "It is a half-metal, with its gap in the spin of the negative moments.", "The crystal comes out as a metal with its U, which suits insulators: a U favours moments, and an order of charges or orbitals that would open a gap can be missed.", "The ground state leaves out spin–orbit coupling, which is strong on Rh, and can change or remove the moments, and with them the order and any gap."]}}